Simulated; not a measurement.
{"formula": "Co2FeSi", "space_group": "Fm-3m", "property": "relaxed structure and ground state", "method": {"name": "OFR2", "program": "VASP 6.6.1", "in_general": "The crystal is relaxed with density functional theory in VASP, a plane-wave PAW code, using OFR2, a meta-GGA functional that takes the density's Laplacian in place of the orbitals' kinetic energy, with spin. DFT starts from a learned potential's guess (PET-MAD or PET-OMat) where that lies near the starting structure, and from the starting structure too where the guess goes far. A few collinear magnetic orders are tried wherever a moment survives, and the relaxation keeps the starting symmetry unless such an order lowers it. All this is at 0 K, for perfectly ordered crystals, without zero-point energy, spin–orbit coupling, a Hubbard U or long-range dispersion forces. VASP gives the energies, forces and stresses, and our own optimiser moves the atoms and the cell, with the stress corrected for the finite cutoff. In our tests 14 of 17 magnets with up to four atoms gave a result, for 4 to 38 core-hours each, and most larger ones hadn't after three hours on 16 CPUs. Its stress missed its energy's slope by enough to move the volumes of elemental H, Mn and Fe by 4 to 5%, and its forces on Zr were noisy by up to 0.08 eV/Å. Two elements that it doesn't take here converged in it to energies that seem too low by over 0.1 eV per atom, and a compound could do the same.", "caveats": ["In our tests this functional took one or more elements, which it isn't run on, to energies that seem too low by over 0.1 eV per atom. A compound could do the same."]}, "structure": {"cell": {"a": 5.572}, "sites": [["Co", "8c", 0.25, 0.25, 0.25], ["Fe", "4a", 0, 0, 0], ["Si", "4b", 0.5, 0.5, 0.5]], "relaxed_in": "OFR2", "starting_structure": "a calculated one from the Materials Project", "before_relaxation": {"space_group": "Fm-3m", "cell": {"a": 5.599}, "sites": [["Co", "8c", 0.25, 0.25, 0.25], ["Fe", "4a", 0, 0, 0], ["Si", "4b", 0.5, 0.5, 0.5]]}}, "values": {"volume_Å3_per_atom": 10.81, "density_g_per_cm3": 7.75, "formation_energy_eV_per_atom": -0.375, "band_gap_eV": 0.0, "magnetic_order": "ferromagnetic", "net_spin_moment_μB_per_formula_unit": 5.69, "largest_atomic_spin_moment_μB": 2.89}, "notes_on_the_results": {"notes": ["Relaxed Co₂FeSi: space group Fm-3m, 4 atoms in the primitive cell, 10.81 Å³ per atom, 7.75 g/cm³", "Neighbours: Co has 4 Si at 2.41 Å, 4 Fe at 2.41 Å and 6 Co at 2.79 Å. Fe has 8 Co at 2.41 Å and 6 Si at 2.79 Å. Si has 8 Co at 2.41 Å and 6 Fe at 2.79 Å. The shortest Fe–Fe distance is 3.94 Å and Si–Si 3.94 Å.", "Formation energy: −0.375 eV per atom, from ferromagnetic hcp Co (space group P6_3/mmc), ferromagnetic bcc Fe (space group Im-3m) and Si (space group Fd-3m).", "Magnetism: ferromagnetic, with a net moment of 5.69 μB per formula unit (μ₀M = 1.532 T). The moments within atomic spheres, whose radii are about 0.4 of each atom's shortest bond and so grow with it, are Co 1.44, Fe 2.89 μB.", "This is the lowest state found from nine collinear starts. On the structure relaxed from parallel spins, rougher runs with fewer k-points give the states these energies in meV per Co or Fe atom, by the share of pairs that are opposed: parallel, 0; 1/4 of Co–Fe at 2.41 Å and 1/3 of Co–Co at 2.78 Å (1.1 μB on Co), +104; 1/4 of Co–Fe at 2.41 Å and half of Co–Co at 2.78 Å (1.1 μB on Co), +121. With each relaxed and with the full k-points, the best other state of short period lies 115 meV per Co or Fe atom higher. An order that turns over less often, as with two layers up and two down, or unevenly, as with one spin in four, lies closer to parallel spins, at +96 meV per Co or Fe atom with the full k-points, but isn't counted as the best other state. The list leaves out further states, from +168 up.", "Band gap (OFR2): none, so it is a metal. The density of states at the Fermi level, averaged over about 0.1 eV, is 0.56 per eV per atom. Its spin polarisation is 42%, in favour of the minority spin."]}, "run_times": {"this_calculation": ["VASP, OFR2 single point, 9 runs (light settings): from 58 s (4 atoms, 8×8×8 k-mesh) to 8.0 min (8 atoms, 256 k-points, spin-polarised) on 4 vCPUs (AMD EPYC), summing to 33 min.", "VASP, OFR2 single point, 4 runs (spin-polarised): from 6.2 min (8 atoms, 500 k-points) to 22 min (16 atoms, 280 k-points) on 16 vCPUs (AMD EPYC), summing to 43 min.", "The learned potential PET-OMat, finite-difference Hessian to precondition DFT's relaxation, 6 runs: from 8 s (4 atoms) to 10 s (8 atoms) on 4 vCPUs (AMD EPYC), summing to 54 s.", "VASP, OFR2 relaxation (4 atoms, 432 k-points, spin-polarised, 3 steps): 12 min on 4 vCPUs (AMD EPYC).", "VASP, OFR2 relaxation, 5 runs (spin-polarised): from 8.7 min (8 atoms, 216 k-points, 4 steps) to 66 min (16 atoms, 108 k-points, 6 steps) on 16 vCPUs (AMD EPYC), summing to 2.0 h.", "VASP, OFR2 single point with band energies (4 atoms, 14×14×14 k-mesh, bands at 96 k-points, spin-polarised): 2.9 min on 16 vCPUs (AMD EPYC).", "Together these used 47 vCPU-hours."]}}